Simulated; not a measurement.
{"formula": "In4Se3", "space_group": "Pnnm", "property": "sound speeds, the Debye temperature, and rough estimates of the thermal conductivity", "method": {"name": "Christoffel's equation for sound, starting from the crystal as relaxed in BEEF-vdW", "program": "VASP 6.6.1", "run_in": "BEEF-vdW", "by_quantity": ["Debye temperature, longitudinal speed of sound, transverse speed of sound: BEEF-vdW, from the elastic constants"], "in_general": "The elastic constants, from strained cells in the ground state's own method, give the speeds and the Debye temperature. Cahill's model gives the conductivity of a glass, and Slack's formula a rough one for the crystal, with no scattering calculated and the anharmonicity guessed from Poisson's ratio. In our test on 51 measured crystals, with r²SCAN's elastic constants, Slack's was typically off by a factor of 2.6, either way. The ground state's own program gives the stresses. Our own scripts fit the elastic constants to them, and apply the published formulas."}, "structure": {"cell": {"a": 12.725, "b": 16.068, "c": 4.191}, "sites": [["In", "4g", 0.025, 0.1876, 0], ["In", "4g", 0.1098, 0.4251, 0], ["In", "4g", 0.1456, 0.0381, 0], ["In", "4g", 0.1636, 0.7124, 0], ["Se", "4g", 0.3468, 0.4327, 0], ["Se", "4g", 0.3481, 0.1013, 0], ["Se", "4g", 0.3628, 0.7714, 0]], "relaxed_in": "BEEF-vdW", "starting_structure": "a calculated one from the Materials Project"}, "values": {"longitudinal_sound_speed_of_a_polycrystal_in_km/s": 2.73, "shear_sound_speed_of_a_polycrystal_in_km/s": 1.58, "Debye_mean_of_the_sound_speeds_in_km/s": 1.73, "highest_sound_speed_in_any_direction_in_km/s": 3.1, "lowest_sound_speed_in_any_direction_in_km/s": 1.23, "acoustic_impedance_of_a_polycrystal_in_MRayl": 14.8, "Debye_temperature_from_the_elastic_constants_in_K": 165, "least_lattice_thermal_conductivity_at_300_K_by_Cahill's_model_in_W/(m_K)": 0.33, "lattice_thermal_conductivity_at_300_K_by_Slack's_formula_in_W/(m_K)": 0.7}, "notes_on_the_results": {"notes": ["Sound, from the elastic constants by VASP's BEEF-vdW: in a polycrystal 2.73 km/s lengthwise and 1.58 in shear, from a bulk modulus of 22.4 GPa, a shear modulus of 13.5 GPa and a density of 5.40 g/cm³. Its acoustic impedance is 14.8 MRayl.", "The three waves' speeds in km/s are 2.96, 1.63 and 1.47 along a; 2.21, 1.83 and 1.63 along b; 3.08, 1.83 and 1.47 along c. Over all directions they range from 1.23 to 3.10.", "Debye temperature: 165 K, from a mean speed of 1.73 km/s, which is over the single crystal's directions and weights the slowest waves most.", "Cahill's model gives 0.33 W/(m K) at 300 K for the conductivity that its lattice would have as a glass, which is roughly the least that it could have.", "Slack's formula gives 0.72 W/(m K) at 300 K, for 28 atoms in the primitive cell and a Grüneisen parameter of 1.50, which is only guessed from Poisson's ratio, 0.25. No scattering of phonons was calculated."]}, "run_times": {"this_calculation": ["The learned potential PET-OMat, finite-difference Hessian to precondition DFT's relaxation, 7 runs (28 atoms): 10 to 14 s each on 4 vCPUs, summing to 90 s.", "VASP, BEEF-vdW relaxation in a fixed cell for the elastic constants, 7 runs (28 atoms, 280 k-points): from 61 min (2 steps) to 2.8 h (3 steps) on 32 vCPUs, summing to 15 h.", "VASP, BEEF-vdW single point for the elastic constants (28 atoms, 280 k-points): 37 min on 32 vCPUs (AMD EPYC).", "Together these used 508 vCPU-hours."]}}